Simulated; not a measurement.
{"step": "SiFCH3* → CH3* + SiF*", "face": "IrSi(011)", "about": "Part of a network of reactions for the thermal atomic layer deposition of IrSi on itself. The slab was cut from the crystal at rev-vdW-DF2's lattice (a = 5.556, b = 3.295, c = 6.265 Å), and is 7.4 Å thick, with its lowest 50% of atoms held and Si outermost. In rev-vdW-DF2 it had the lowest surface energy, by only 1 to 3%, of 38 endings of 9 low-index faces that aren't polar, each in its smallest cell, at chemical potentials midway between those of the film's equilibria with its two neighbouring solids. In rev-vdW-DF2's tests of this slab with Cl, CO and an adatom, a finer k-mesh than the energies' moved an energy of adsorption by up to 0.03 eV (1.6%), and more held layers by 0.07 eV (4.1%), where the percentages are of those energies' mean size.", "method": "Plane-wave PAW DFT in our DFT code. rev-vdW-DF2 made the structures and vibrations, from starts that learned potentials proposed, and r²SCAN+rVV10, optB88-vdW and RPBE are single points on those structures. optB88-vdW is close kin to rev-vdW-DF2, so their agreement shows little, and RPBE has no dispersion, so it binds large fragments too weakly. A star marks what is adsorbed. Each fragment is alone in its cell on a clean face, where a film that grows is crowded and rough. Energies are electronic, with no zero-point energy unless they say so. The slab is Ir48Si48, with its lowest 48 atoms held, in a cell of 1.57 nm² by 25 Å, with a dipole correction. Its k-mesh is 2×2 shifted for structures and 2×2 shifted for energies, which are extrapolated from a Gaussian smearing of 0.2 eV. Each energy had a search for lower electronic states. rev-vdW-DF2's also tested for a magnet, and the other methods have spin only where it found one. Wavenumbers are with the slab held still, so by the reduced mass the stretch of a bond to one of its atoms is too low, by up to about half where that atom is much the lighter. Reactants and products are each at their lowest found, and apart, from runs that aren't among those timed here. Atoms count as bonded within 1.22 times the sum of their covalent radii plus 0.1 Å, and hollows of different stacking aren't told apart.", "search": "The learned potential PET-MAD began 18 scans and 40 guesses with the bonds half made, and refined the lowest, which it also tried at 24 other places. Another learned potential climbed from 32 copies of the lowest tops. DFT tried 3 of the lowest paths, and a lower one may exist. Moves between sites and conformers are taken to be faster than the step. One calculator jumped between all these structures, which is the likely cause of any warning on its trajectory's energy.", "known_errors": ["Against 15 barriers of small molecules on Ru, Rh, Ir and NiAl, derived from measurements (three are those of functionals that match molecular beams, one of them RPBE), the mean absolute error was 0.41 eV (46% of the mean size) in rev-vdW-DF2, 0.50 (55%) in r²SCAN+rVV10, 0.35 (39%) in optB88-vdW and 0.16 (18%) in RPBE. On average rev-vdW-DF2 put the 7 from the gas 0.56 eV (77%) too low, the 5 splittings on the surface 0.29 eV (31%) too low and the 3 recombinations 0.28 eV (22%) too high. In rev-vdW-DF2, 29 differences between them of over 0.2 eV (0.87 on average) were 58% off, and 86% had the right sign. So rev-vdW-DF2 missed our pass mark (0.2 eV and 25%, with differences under 50% off and 85% right in sign). RPBE met it. Trends between faces are barely tested. No measured case had a halogen, a precursor or a large ligand, or was on Mo or a silicide.", "A random 162 steps were searched again on PET-MAD alone, about three times as hard and from another seed. In rev-vdW-DF2 its top was over 0.1 eV lower (about 14% of a typical barrier) in 24, and that much higher in 11. Only 10 of the lower ones were converged saddles that lead to the products, and those were at most 0.5 eV lower.", "As a test of the program alone, VASP made r²SCAN+rVV10 single points on the same structures for 1099 steps of smaller fragments without spin. Its barriers differed from our DFT code's by a mean 0.004 eV (0.6% of their mean size), and by at most 0.03."], "outcome": "The top is a saddle that was converged on DFT's forces, with a negative curvature along its mode. DFT relaxations from its two sides gave the structures before and after it. Those could stop at 0.05 eV/Å, so either may be a shelf and no true minimum.", "top_above_the_reactants_eV": {"rev-vdW-DF2": 0.9, "r²SCAN+rVV10": 0.94, "optB88-vdW": 0.97, "RPBE": 0.92, "range": "0.07 eV, 8% of their mean size (0.07 eV without RPBE)"}, "reaction_energy_eV": {"rev-vdW-DF2": 0.14, "r²SCAN+rVV10": 0.19, "optB88-vdW": 0.18, "RPBE": -0.02, "range": "0.21 eV, 158% of their mean size (0.05 eV without RPBE)", "signs": "too near zero to tell"}, "rates": {"about": "By transition-state theory, at kT/h over the highest in free energy of the top and the two sides, with no tunnelling, diffusion or count of equivalent paths. Where two fragments meet, a constant is per site, and is to be multiplied by both coverages. The adsorbate's atoms vibrate harmonically on a rigid slab, with imaginary modes and those under 50 cm⁻¹ raised to that, which understates the entropy of what is loosely bound.", "°C": [200, 300, 400], "forward": {"rev-vdW-DF2_zero_point_change_to_the_top_eV": -0.05, "rev-vdW-DF2_prefactor_over_the_top_at_300_°C_per_s": "3.6e+12", "log10_rate_constant_per_s": {"rev-vdW-DF2": [3.4, 5.0, 6.2], "r²SCAN+rVV10": [3.0, 4.7, 5.9], "optB88-vdW": [2.7, 4.5, 5.7], "RPBE": [3.2, 4.9, 6.0], "range": [0.7, 0.5, 0.5], "range_without_RPBE": [0.7, 0.5, 0.5]}}, "backward": {"rev-vdW-DF2_zero_point_change_to_the_top_eV": -0.03, "rev-vdW-DF2_prefactor_over_the_top_at_300_°C_per_s": "2.0e+12", "log10_rate_constant_per_s": {"rev-vdW-DF2": [4.4, 5.8, 6.8], "r²SCAN+rVV10": [4.6, 5.9, 6.9], "optB88-vdW": [4.2, 5.6, 6.6], "RPBE": [2.5, 4.3, 5.5], "range": [2.1, 1.6, 1.4], "range_without_RPBE": [0.4, 0.3, 0.3]}}}, "in_rev-vdW-DF2": {"apart": {"SiFCH3*": "Si to 2 Ir", "CH3*": "C to 1 Si", "SiF*": "Si to 3 Ir and 2 Si"}, "along_the_path": {"before": {"eV_against_the_top_on_the_structures_mesh": -0.9, "parting_C1–Si5_Å": 1.87, "bonded": "Si to 2 Ir"}, "top": {"eV_against_the_top_on_the_structures_mesh": 0.0, "parting_C1–Si5_Å": 2.19, "bonded": "C to 1 Si; Si to 2 Ir and 1 Si"}, "after": {"eV_against_the_top_on_the_structures_mesh": -0.42, "parting_C1–Si5_Å": 3.21, "bonded": "C to 1 Si; Si to 2 Ir"}}, "at_the_top": {"bonds_to_the_slab_Å": {"C1–Si(s)": [2.13], "Si5–Ir(s)": [2.3, 2.33], "Si5–Si(s)": [2.68]}, "own_bonds_Å": {"C1–H2": 1.11, "C1–H3": 1.11, "C1–H4": 1.1, "C1–Si5": 2.19, "Si5–F6": 1.61}, "bader_charge_e": 0.47, "bader_charges_e": {"C1": -0.8, "H2": 0.07, "H3": 0.09, "H4": 0.06, "Si5": 1.92, "F6": -0.86}, "work_function_eV": {"clean": 4.95, "with_it": 4.71}, "d_band_centre_of_the_bonded_atoms_when_clean_eV": -2.11, "largest_move_of_a_slab_atom_Å": 0.3, "wavenumbers_cm-1": "212i 102 106 121 170 229 313 330 407 561 700 838 1206 1366 1369 2890 2926 3020", "structure_Å": "C1 0.00 0.00 2.14; H2 -1.03 0.13 2.52; H3 0.09 -1.10 2.15; H4 0.74 0.36 2.87; Si5 -0.21 1.96 1.19; F6 0.31 2.68 2.53; Si(s) 0.59 -0.37 0.13; Ir(s) 0.88 1.89 -0.84; Ir(s) -1.74 2.88 -0.31"}}, "run_times": ["a search for a fragment's poses with the learned potential PET-MAD (102 atoms): 498 s on 16 vCPUs (AMD EPYC).", "a search for a step's saddles with the learned potential PET-MAD (102 atoms): 609 s on 16 vCPUs (AMD EPYC).", "rev-vdW-DF2 search for a saddle and its ends in our DFT code, with the learned potential PET-MAD choosing the steps (102 atoms): 1,246 s on 16 vCPUs (AMD EPYC).", "rev-vdW-DF2 relaxation of a slab in our DFT code (96 atoms): 55 s on 16 vCPUs (AMD EPYC).", "rev-vdW-DF2 single point on a slab in our DFT code, with a search for lower electronic states, 3 runs (96 to 102 atoms): 29 to 326 s each on 16 vCPUs (AMD EPYC).", "r²SCAN+rVV10 single point on a slab in our DFT code, with a search for lower electronic states, 2 runs (96 to 102 atoms): 116 to 453 s each on 16 vCPUs (AMD EPYC, Intel Xeon).", "optB88-vdW single point on a slab in our DFT code, with a search for lower electronic states, 2 runs (96 to 102 atoms): 31 to 61 s each on 16 vCPUs (AMD EPYC).", "RPBE single point on a slab in our DFT code, with a search for lower electronic states, 2 runs (96 to 102 atoms): 21 to 131 s each on 16 vCPUs (AMD EPYC, Intel Xeon).", "searches for saddles and their ends with a learned potential, and not DFT (102 atoms): 27 s on one shared H100.", "rev-vdW-DF2 force constants of an adsorbate by finite differences in our DFT code (102 atoms): 953 s on 16 vCPUs (Intel Xeon)."]}